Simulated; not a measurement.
{"material": "YZn₁₂ on AlGaN₂(10-10)", "family": "contacts to nitride semiconductors", "design": {"semiconductor": "AlGaN2", "face": "(10-10)", "contact": "YZn12"}, "name": "YZn₁₂ on AlGaN₂(10-10)", "semiconductor": "AlGaN2", "semiconductor_face": "(10-10)", "contact": "YZn12", "contact_structure": "relaxed from COD 1527707", "contact_space_group": "I4/mmm", "spin": "none, so any magnetic order is left out", "terminating_element": null, "segregated_element": null, "method": "Periodic cells of alternating semiconductor and contact, each with two interfaces and its own orientation of the contact, which takes the strain. The learned potential PET-MAD chose each cell's endings and arrangement. Our DFT code then relaxed all but the semiconductor's middle in r²SCAN (PAW, 480 eV). A barrier joins r²SCAN's Fermi level to the bulk's HSE06 band edges through the electrostatic potential in that middle, with spin–orbit coupling in the valence edge. It is the named face's, and the interface energy is the mean of that face's and the opposite one's. The interface energy is against the bulk semiconductor and the strained contact, whose strain energy is the learned potential's, at the chemical potentials given, which are in the middle of any range that is left free, and against the pure element for any added atoms. That with no reservoir has each cell at the potentials that favour it least, of those that the two crystals allow with the difference between the two mixed elements held as given. A relaxation has settled once its forces are under 0.12 eV/Å and the next step promises under 0.03 eV, or once they are under 0.35 eV/Å and two steps have gained under 0.03 eV.", "check_against_measurements": {"summary": "This method failed its comparison with measurements on such contacts. Against published electron barriers of 13 contacts on GaN and AlN, it was 1.16 eV off (root mean square), though studies of n-type and p-type layers differ by more than that among themselves. Within one study, the difference between two contacts was 1.00 eV off, which is worse than the 0.42 eV of predicting none. AlGaN₂, BN, most compounds and interface energies are unchecked. That comparison came before the search was made to favour stoichiometric faces, and a rerun of most of its cases was still worse than predicting none. The calculated gaps of GaN and AlN are 3.15 and 5.61 eV, against a measured 3.43 (Liu et al., MRS Proceedings) and 6.02 (Physical Review B 82, 075208, 2010). So these values are this method's, and aren't known to be a real contact's.", "properties": {}}, "notes": ["with one cell, the barrier is that of the arrangement found, and another search could give a different one", "this face is nonpolar, but the ordered crystal's two sides differ, so the barrier is one side's, and is rough, as the potential's slope in the semiconductor's middle is followed in a straight line to the face", "every interface is clean and at 0 K; the search lets the outer 3 to 4 Å of each crystal mix, which for a reactive metal can take up most or all of the contact, as that may be only 11 Å thick", "the search is short and can miss the lowest arrangement, and the barriers have no image lowering or band bending", "the k-mesh is shifted to leave out the zone's centre, so states at a band's very edge aren't sampled; a negative barrier means that the Fermi level lies in the band, and its size is rough", "VASP supplied the band edges' small steps from the k-mesh to the true extrema, and the spin–orbit shift", "the two mixed elements' chemical potentials differ as the energies of formation of AlN and GaN do, or as nearly as the contact allows", "in choosing the cells, any more or less N than a stoichiometric face has was priced at whichever end of the semiconductor's range of chemical potentials favours it least", "AlGaN₂ is an ordered crystal, which stands for the alloy with equal parts"], "electron_barrier_eV": 1.98, "hole_barrier_eV": 2.2, "hse06_band_gap_eV": 4.18, "interface_energy_J_per_m2": 1.23, "interface_energy_with_no_reservoir_J_per_m2": 1.72, "values_are": "means over the cells", "cells_without_a_result": 0, "barrier_standard_error_eV": 0.27, "barrier_standard_error_is": "from the 0.27 eV by which such a contact's cells usually scatter", "chemical_potentials_against_the_elements_eV": {"Al": -2.6, "Ga": -0.65, "N": -0.65, "Y": -1.42, "Zn": -0.12}, "cells": [{"contact_face": "(110)", "contact_strains_percent": [1.8, -0.8], "area_angstrom2": 64.1, "formula": "Al32Ga34N68Y6Zn50", "electron_barrier_eV": 1.98, "hole_barrier_eV": 2.2, "interface_energy_J_per_m2": 1.23, "rough_electron_barrier_at_the_opposite_face_eV": 2.15, "k_mesh": [6, 2, 1], "largest_force_eV_per_angstrom": 0.065, "relaxation_settled": true, "thickest_mixed_layer_angstrom": 0.0, "contact_atoms": 56, "contact_atoms_over_3.6_angstrom_from_the_semiconductors": 39, "structure_from_the_learned_potential": {"lattice_angstrom": [[0.0, 5.098, 0.0], [-12.582, 0.0, 0.0], [2.508, 0.729, 37.075]], "species": ["Zn", "Zn", "Zn", "Zn", "Zn", "Zn", "Zn", "Zn", "Zn", "Zn", "Zn", "Zn", "Y", "Y", "Zn", "Zn", "Ga", "Ga", "Ga", "Zn", "N", "N", "N", "N", "N", "N", "N", "Al", "N", "Al", "Al", "Al", "N", "Ga", "Ga", "N", "N", "N", "Ga", "Ga", "Al", "N", "Al", "N", "Al", "N", "Al", "N", "Ga", "N", "Ga", "N", "Ga", "N", "Ga", "N", "Al", "N", "Al", "N", "Al", "N", "Al", "N", "Ga", "N", "Ga", "N", "Ga", "N", "Ga", "N", "Al", "N", "Al", "N", "Al", "N", "Al", "N", "Ga", "N", "Ga", "N", "Ga", "N", "Ga", "N", "Al", "N", "Al", "N", "Al", "N", "Al", "N", "Ga", "N", "Ga", "N", "Ga", "N", "Ga", "N", "Al", "N", "Al", "N", "Al", "N", "Al", "N", "Ga", "N", "Ga", "N", "Ga", "N", "Ga", "N", "Al", "Al", "Al", "N", "Al", "N", "N", "N", "N", "N", "Ga", "Ga", "N", "Ga", "N", "Ga", "Al", "Al", "N", "Al", "N", "N", "Al", "N", "N", "N", "N", "N", "Ga", "Ga", "Ga", "Y", "Y", "Zn", "Zn", "Zn", "Zn", "Zn", "Zn", "Zn", "Zn", "Zn", "Zn", "Zn", "Zn", "Zn", "Zn", "Zn", "Zn", "Zn", "Zn", "Zn", "Zn", "Zn", "Zn", "Zn", "Zn", "Zn", "Zn", "Zn", "Y", "Y", "Zn", "Zn", "Zn", "Zn", "Zn", "Zn", "Zn", "Zn"], "cartesian_positions_angstrom": [[-6.288, 5.142, -14.872], [-12.577, 0.829, -14.73], [-0.023, 3.321, -14.705], [-6.306, 2.641, -14.188], [-10.455, 4.674, -13.992], [-2.136, 4.718, -13.974], [-8.469, 1.086, -13.95], [-4.124, 1.113, -13.941], [-1.748, 2.273, -13.077], [-10.894, 2.212, -13.055], [-4.097, 3.394, -12.898], [-8.547, 3.346, -12.855], [-6.302, 0.056, -11.742], [-12.568, 4.801, -11.723], [-3.181, 0.23, -11.446], [-9.407, 0.24, -11.442], [-4.935, 2.661, -10.476], [-7.666, 2.664, -10.468], [-1.366, 2.398, -10.471], [-11.145, 2.381, -10.44], [-11.015, 0.434, -10.397], [-1.57, 0.512, -10.373], [-4.729, 0.765, -10.358], [-7.857, 0.767, -10.354], [-1.568, 3.155, -8.691], [-4.712, 3.279, -8.654], [-7.871, 3.282, -8.648], [-4.71, 0.077, -8.61], [-11.016, 3.167, -8.65], [-10.996, 5.049, -8.61], [-7.876, 0.08, -8.606], [-1.58, 5.058, -8.602], [-0.002, 0.542, -7.713], [-3.15, 2.532, -7.745], [-9.442, 2.537, -7.74], [-6.29, 0.632, -7.703], [-3.137, 0.579, -7.696], [-9.445, 0.585, -7.694], [-6.292, 2.591, -7.713], [-12.568, 2.499, -7.712], [-6.291, 0.026, -5.893], [-6.29, 3.229, -5.905], [-3.144, 0.006, -5.889], [-3.144, 3.207, -5.926], [-12.58, -0.0, -5.892], [-12.586, 3.201, -5.913], [-9.436, 0.008, -5.891], [-9.436, 3.21, -5.918], [-7.864, 2.55, -4.994], [-7.864, 0.584, -4.994], [-4.718, 2.55, -4.994], [-4.718, 0.584, -4.994], [-1.573, 2.55, -4.994], [-1.573, 0.584, -4.994], [-11.009, 2.55, -4.994], [-11.009, 0.584, -4.994], [-4.718, 0.012, -3.178], [-4.718, 3.217, -3.178], [-1.573, 0.012, -3.178], [-1.573, 3.217, -3.178], [-11.009, 0.012, -3.178], [-11.009, 3.217, -3.178], [-7.864, 0.012, -3.178], [-7.864, 3.217, -3.178], [-6.291, 2.55, -2.27], [-6.291, 0.584, -2.27], [-3.145, 2.55, -2.27], [-3.145, 0.584, -2.27], [-12.582, 2.55, -2.27], [-12.582, 0.584, -2.27], [-9.436, 2.55, -2.27], [-9.436, 0.584, -2.27], [-3.145, 0.012, -0.454], [-3.145, 3.217, -0.454], [-12.582, 0.012, -0.454], [-12.582, 3.217, -0.454], [-9.436, 0.012, -0.454], [-9.436, 3.217, -0.454], [-6.291, 0.012, -0.454], [-6.291, 3.217, -0.454], [-4.718, 2.55, 0.454], [-4.718, 0.584, 0.454], [-1.573, 2.55, 0.454], [-1.573, 0.584, 0.454], [-11.009, 2.55, 0.454], [-11.009, 0.584, 0.454], [-7.864, 2.55, 0.454], [-7.864, 0.584, 0.454], [-1.573, 0.012, 2.27], [-1.573, 3.217, 2.27], [-11.009, 0.012, 2.27], [-11.009, 3.217, 2.27], [-7.864, 0.012, 2.27], [-7.864, 3.217, 2.27], [-4.718, 0.012, 2.27], [-4.718, 3.217, 2.27], [-3.145, 2.55, 3.178], [-3.145, 0.584, 3.178], [-12.582, 2.55, 3.178], [-12.582, 0.584, 3.178], [-9.436, 2.55, 3.178], [-9.436, 0.584, 3.178], [-6.291, 2.55, 3.178], [-6.291, 0.584, 3.178], [-12.582, 0.012, 4.994], [-12.582, 3.217, 4.994], [-9.436, 0.012, 4.994], [-9.436, 3.217, 4.994], [-6.291, 0.012, 4.994], [-6.291, 3.217, 4.994], [-3.145, 0.012, 4.994], [-3.145, 3.217, 4.994], [-1.575, 2.554, 5.897], [-1.574, 0.591, 5.896], [-11.008, 2.549, 5.882], [-11.01, 0.591, 5.872], [-7.858, 2.554, 5.904], [-7.856, 0.589, 5.898], [-4.724, 2.554, 5.916], [-4.722, 0.584, 5.927], [-11.016, 5.104, 7.655], [-7.831, 5.11, 7.696], [-1.577, 5.118, 7.7], [-11.003, 3.215, 7.704], [-4.727, 5.116, 7.752], [-1.579, 3.224, 7.724], [-4.747, 3.217, 7.752], [-7.849, 3.215, 7.748], [-9.436, 0.594, 8.524], [-12.568, 0.593, 8.569], [-12.582, 2.549, 8.607], [-9.437, 2.55, 8.605], [-3.13, 0.609, 8.629], [-3.153, 2.568, 8.631], [-6.307, 0.573, 8.694], [-6.301, 2.545, 8.7], [-9.422, 5.092, 10.257], [-12.516, 5.102, 10.35], [-12.504, 3.222, 10.405], [-3.135, 5.146, 10.435], [-3.237, 3.264, 10.426], [-9.428, 3.214, 10.483], [-6.353, 5.1, 10.546], [-6.352, 3.198, 10.606], [-10.945, 0.564, 11.254], [-4.719, 0.621, 11.289], [-7.994, 0.545, 11.356], [-1.476, 0.472, 11.35], [-11.014, 2.515, 11.348], [-4.729, 2.546, 11.394], [-7.921, 2.484, 11.492], [-1.602, 2.822, 11.804], [-9.594, 5.194, 13.043], [-0.452, 0.413, 13.052], [-4.426, 0.173, 13.18], [-6.224, 3.968, 14.385], [-3.947, 2.758, 13.957], [-11.59, 2.705, 14.025], [-8.398, 2.64, 14.286], [-2.225, 4.569, 14.582], [-6.033, 1.5, 14.874], [-1.48, 2.081, 15.034], [-12.228, 5.054, 15.257], [-7.978, 5.243, 15.517], [-3.768, 1.165, 16.11], [-10.114, 1.382, 16.0], [-10.059, 3.85, 16.02], [-3.863, 3.772, 16.341], [-7.824, 2.589, 16.967], [-1.559, 5.089, 17.044], [-12.29, 2.628, 16.871], [-5.981, 5.048, 17.104], [-5.141, 2.434, 17.956], [-11.438, 5.134, 17.805], [-2.364, 2.474, 17.863], [-8.82, 5.127, 17.941], [-6.948, 1.251, 19.21], [-0.642, 3.812, 19.195], [-0.616, 1.274, 19.174], [-6.942, 3.793, 19.214], [-3.774, 5.008, 19.199], [-10.1, 2.589, 19.184], [-2.477, 2.478, 20.594], [-8.764, 5.151, 20.511], [-5.079, 2.466, 20.614], [-11.405, 5.156, 20.486], [-5.996, 4.84, 21.434], [-12.319, 2.592, 21.349], [-1.554, 4.9, 21.396], [-7.837, 2.608, 21.366]]}, "structure_relaxed_in_r2scan": {"lattice_angstrom": [[0.0, 5.098, 0.0], [-12.582, 0.0, 0.0], [2.533, 0.929, 37.115]], "species": ["Zn", "Zn", "Zn", "Zn", "Zn", "Zn", "Zn", "Zn", "Zn", "Zn", "Zn", "Zn", "Y", "Y", "Zn", "Zn", "Ga", "Ga", "Ga", "Zn", "N", "N", "N", "N", "N", "N", "N", "Al", "N", "Al", "Al", "Al", "N", "Ga", "Ga", "N", "N", "N", "Ga", "Ga", "Al", "N", "Al", "N", "Al", "N", "Al", "N", "Ga", "N", "Ga", "N", "Ga", "N", "Ga", "N", "Al", "N", "Al", "N", "Al", "N", "Al", "N", "Ga", "N", "Ga", "N", "Ga", "N", "Ga", "N", "Al", "N", "Al", "N", "Al", "N", "Al", "N", "Ga", "N", "Ga", "N", "Ga", "N", "Ga", "N", "Al", "N", "Al", "N", "Al", "N", "Al", "N", "Ga", "N", "Ga", "N", "Ga", "N", "Ga", "N", "Al", "N", "Al", "N", "Al", "N", "Al", "N", "Ga", "N", "Ga", "N", "Ga", "N", "Ga", "N", "Al", "Al", "Al", "N", "Al", "N", "N", "N", "N", "N", "Ga", "Ga", "N", "Ga", "N", "Ga", "Al", "Al", "N", "Al", "N", "N", "Al", "N", "N", "N", "N", "N", "Ga", "Ga", "Ga", "Y", "Y", "Zn", "Zn", "Zn", "Zn", "Zn", "Zn", "Zn", "Zn", "Zn", "Zn", "Zn", "Zn", "Zn", "Zn", "Zn", "Zn", "Zn", "Zn", "Zn", "Zn", "Zn", "Zn", "Zn", "Zn", "Zn", "Zn", "Zn", "Y", "Y", "Zn", "Zn", "Zn", "Zn", "Zn", "Zn", "Zn", "Zn"], "cartesian_positions_angstrom": [[-6.296, 5.042, -14.861], [-12.598, 0.773, -14.734], [-0.037, 3.258, -14.689], [-6.315, 2.551, -14.164], [-10.47, 4.634, -14.004], [-2.154, 4.663, -13.986], [-8.496, 1.054, -13.954], [-4.128, 1.078, -13.976], [-1.782, 2.199, -13.142], [-10.85, 2.158, -13.13], [-4.116, 3.376, -12.876], [-8.522, 3.35, -12.844], [-6.302, 0.078, -11.731], [-12.584, 4.831, -11.722], [-3.192, 0.276, -11.455], [-9.387, 0.25, -11.441], [-4.927, 2.683, -10.466], [-7.673, 2.688, -10.462], [-1.324, 2.421, -10.47], [-11.162, 2.382, -10.444], [-11.006, 0.432, -10.406], [-1.579, 0.535, -10.372], [-4.729, 0.783, -10.344], [-7.853, 0.792, -10.336], [-1.569, 3.168, -8.68], [-4.705, 3.29, -8.636], [-7.872, 3.295, -8.633], [-4.709, 0.087, -8.605], [-11.012, 3.174, -8.646], [-10.995, 5.056, -8.614], [-7.873, 0.092, -8.6], [-1.583, 5.068, -8.604], [-0.0, 0.551, -7.713], [-3.145, 2.539, -7.746], [-9.441, 2.545, -7.742], [-6.288, 0.642, -7.694], [-3.134, 0.588, -7.688], [-9.447, 0.593, -7.69], [-6.29, 2.6, -7.718], [-12.568, 2.509, -7.718], [-6.291, 0.028, -5.895], [-6.29, 3.232, -5.901], [-3.145, 0.008, -5.891], [-3.143, 3.21, -5.92], [-12.581, 0.002, -5.898], [-12.585, 3.203, -5.912], [-9.437, 0.009, -5.894], [-9.436, 3.212, -5.912], [-7.864, 2.55, -4.994], [-7.864, 0.584, -4.994], [-4.718, 2.55, -4.994], [-4.718, 0.584, -4.994], [-1.573, 2.55, -4.994], [-1.573, 0.584, -4.994], [-11.009, 2.55, -4.994], [-11.009, 0.584, -4.994], [-4.718, 0.012, -3.178], [-4.718, 3.217, -3.178], [-1.573, 0.012, -3.178], [-1.573, 3.217, -3.178], [-11.009, 0.012, -3.178], [-11.009, 3.217, -3.178], [-7.864, 0.012, -3.178], [-7.864, 3.217, -3.178], [-6.291, 2.55, -2.27], [-6.291, 0.584, -2.27], [-3.145, 2.55, -2.27], [-3.145, 0.584, -2.27], [-12.582, 2.55, -2.27], [-12.582, 0.584, -2.27], [-9.436, 2.55, -2.27], [-9.436, 0.584, -2.27], [-3.145, 0.012, -0.454], [-3.145, 3.217, -0.454], [-12.582, 0.012, -0.454], [-12.582, 3.217, -0.454], [-9.436, 0.012, -0.454], [-9.436, 3.217, -0.454], [-6.291, 0.012, -0.454], [-6.291, 3.217, -0.454], [-4.718, 2.55, 0.454], [-4.718, 0.584, 0.454], [-1.573, 2.55, 0.454], [-1.573, 0.584, 0.454], [-11.009, 2.55, 0.454], [-11.009, 0.584, 0.454], [-7.864, 2.55, 0.454], [-7.864, 0.584, 0.454], [-1.573, 0.012, 2.27], [-1.573, 3.217, 2.27], [-11.009, 0.012, 2.27], [-11.009, 3.217, 2.27], [-7.864, 0.012, 2.27], [-7.864, 3.217, 2.27], [-4.718, 0.012, 2.27], [-4.718, 3.217, 2.27], [-3.145, 2.55, 3.178], [-3.145, 0.584, 3.178], [-12.582, 2.55, 3.178], [-12.582, 0.584, 3.178], [-9.436, 2.55, 3.178], [-9.436, 0.584, 3.178], [-6.291, 2.55, 3.178], [-6.291, 0.584, 3.178], [-12.582, 0.012, 4.994], [-12.582, 3.217, 4.994], [-9.436, 0.012, 4.994], [-9.436, 3.217, 4.994], [-6.291, 0.012, 4.994], [-6.291, 3.217, 4.994], [-3.145, 0.012, 4.994], [-3.145, 3.217, 4.994], [-1.576, 2.551, 5.898], [-1.574, 0.59, 5.89], [-11.007, 2.548, 5.886], [-11.011, 0.592, 5.866], [-7.858, 2.553, 5.914], [-7.856, 0.588, 5.894], [-4.725, 2.551, 5.92], [-4.721, 0.583, 5.922], [-11.019, 5.103, 7.65], [-7.831, 5.106, 7.696], [-1.582, 5.111, 7.696], [-11.0, 3.214, 7.699], [-4.73, 5.106, 7.751], [-1.582, 3.218, 7.717], [-4.751, 3.206, 7.751], [-7.849, 3.21, 7.757], [-9.438, 0.598, 8.502], [-12.574, 0.59, 8.551], [-12.581, 2.543, 8.601], [-9.442, 2.55, 8.626], [-3.133, 0.598, 8.621], [-3.154, 2.555, 8.632], [-6.304, 0.567, 8.68], [-6.3, 2.533, 8.722], [-9.43, 5.093, 10.234], [-12.516, 5.098, 10.335], [-12.505, 3.221, 10.384], [-3.138, 5.134, 10.433], [-3.232, 3.25, 10.42], [-9.442, 3.218, 10.491], [-6.358, 5.085, 10.537], [-6.346, 3.18, 10.615], [-10.952, 0.568, 11.219], [-4.724, 0.596, 11.276], [-7.995, 0.546, 11.307], [-1.476, 0.476, 11.334], [-11.031, 2.515, 11.381], [-4.716, 2.533, 11.428], [-7.933, 2.479, 11.526], [-1.59, 2.816, 11.78], [-9.581, 5.142, 12.984], [-0.452, 0.401, 13.034], [-4.523, 0.21, 13.191], [-6.091, 3.966, 14.643], [-3.935, 2.743, 13.951], [-11.564, 2.659, 13.989], [-8.32, 2.629, 14.222], [-2.204, 4.55, 14.611], [-6.03, 1.482, 14.922], [-1.479, 2.031, 15.053], [-12.23, 4.992, 15.24], [-7.994, 5.211, 15.488], [-3.756, 1.199, 16.151], [-10.114, 1.362, 15.938], [-10.053, 3.816, 15.992], [-3.899, 3.805, 16.331], [-7.808, 2.598, 16.939], [-1.551, 5.129, 17.068], [-12.28, 2.596, 16.883], [-6.005, 5.099, 17.174], [-5.13, 2.479, 18.013], [-11.42, 5.145, 17.783], [-2.375, 2.535, 17.881], [-8.819, 5.146, 17.921], [-6.986, 1.314, 19.21], [-0.636, 3.864, 19.199], [-0.597, 1.324, 19.16], [-6.933, 3.848, 19.252], [-3.758, 5.027, 19.259], [-10.092, 2.624, 19.167], [-2.464, 2.531, 20.631], [-8.765, 5.198, 20.527], [-5.084, 2.517, 20.673], [-11.408, 5.206, 20.502], [-6.004, 4.938, 21.49], [-12.307, 2.638, 21.316], [-1.514, 4.988, 21.438], [-7.848, 2.652, 21.342]]}}], "notes_on_the_results": {"notes": ["the search could add or remove atoms at the chemical potentials given, as if from a reservoir, and the interface energy includes what that gained; had the two crystals been their only source, with pure elements left over or the alloy's proportions shifted, the same cells would give 1.72 J/m², or less if those elements reacted in turn"]}, "run_times": ["structure search with the learned potential PET-MAD (190 atoms): 613 s on 16 vCPUs (Intel Xeon).", "r²SCAN relaxation in our DFT code (190 atoms): 647 s on 16 vCPUs (Intel Xeon).", "r²SCAN single point in our DFT code (190 atoms): 1,090 s on 16 vCPUs (Intel Xeon)."]}